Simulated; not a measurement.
{"formula": "VCo2Ni", "space_group": "R-3m", "property": "relaxed structure and formation energy", "method": {"name": "r²SCAN", "program": "dft", "known_error": "On magnetic metals in our tests, it missed measured formation enthalpies by 0.08 eV per atom and volumes by 2% on average. Its competing phases and elements may have used one too. Put on one zero, their energies agreed within 0.13 meV per atom in nine of ten, but about one magnetic run in fifty ended in another state."}, "notes": ["A learned potential took the relaxation's first steps, and DFT finished it. No distortion of lower symmetry was looked for, except any that an order of spins or orbitals brings, so the crystal may be unstable against one.", "The hull is built from a list of measured and predicted phases of these elements, in the same method. Most of those were relaxed by a learned potential and then loosely by DFT, which in a few left the potential's cell as it was.", "In our tests the cohesive energies of 22 transition metals missed by 0.4 eV per atom on average, and a compound carries its elements' errors in proportion.", "The states at the Fermi level are averaged over about 0.1 eV.", "A label such as V1 counts that element's sites, in the structure's order.", "The formation energy is relative to bcc V, ferromagnetic fcc Co (lower in r²SCAN than its usual form) and ferromagnetic fcc Ni.", "Our list of phases has no other structure of this formula, so none was compared.", "r²SCAN puts the magnetic metals Cr, Fe and Co too low in energy beside many of their compounds, so one that has been made can seem unstable, most of all where that element is among its competing phases. In our tests, the formation energies of CoSb, Co₂P, Zr₂Co, HfCo₂, FeGe, FeSi and Cr₃Si lay about 0.1 to 0.2 eV per atom above measured ones, but those of Pt's alloys with Cr or Fe (CrPt₃, FePt, FePt₃ and Fe₃Pt) lay about as far below.", "r²SCAN can give a metal moments that are too large, or that the real one lacks, and can choose the wrong order."], "structure": {"cell": {"a": 4.981, "c": 18.209}, "sites": [["V", "3a", 0, 0, 0], ["V", "6c", 0, 0, 0.2159], ["Co", "18h", 0.1628, 0.8372, 0.5559], ["Ni", "9e", 0.5, 0, 0]], "relaxed_in": "r²SCAN", "before_relaxation": {"source": "a calculated one from the Materials Project", "space_group": "R-3m", "cell": {"a": 5.013, "c": 18.125}, "sites": [["V", "3a", 0, 0, 0], ["V", "6c", 0, 0, 0.2162], ["Co", "18h", 0.1629, 0.8371, 0.5556], ["Ni", "9e", 0.5, 0, 0]]}}, "values": {"formation_energy_eV_per_atom": -0.112, "energy_above_hull_meV_per_atom": 14, "cohesive_energy_eV_per_atom": 4.81, "band_gap_eV": 0.0, "states_at_fermi_level_per_eV_per_atom": 0.61, "unenhanced_sommerfeld_coefficient_mJ_per_K2_per_mol_of_atoms": 1.44, "density_g_per_cm3": 8.69, "volume_Å3_per_atom": 10.87, "magnetic_order": "ferrimagnetic", "kind_of_order_is_decided_in_this_method": true, "net_moment_μB_per_formula_unit": 1.14, "dimensions_of_bonding": 3, "is_polar": false, "nearest_neighbours_Å": {"V–Co": 2.41, "Co–Ni": 2.47, "V–Ni": 2.49}, "neighbours": {"V1": "6 Ni at 2.49 Å and 6 Co at 2.50 Å [cuboctahedron]", "V2": "9 Co (3 at 2.41 and 6 at 2.49 Å) and 3 Ni at 2.58 Å [anticuboctahedron]", "Co": "4 V (1 at 2.41, 2 at 2.49 and 1 at 2.50 Å), 6 Co (2 at 2.43, 2 at 2.47 and 2 at 2.55 Å) and 2 Ni at 2.47 Å [anticuboctahedron]", "Ni": "4 Co at 2.47 Å, 4 V (2 at 2.49 and 2 at 2.58 Å) and 4 Ni at 2.49 Å [cuboctahedron]"}, "shortest_distances_of_other_pairs_Å": {"V–V": 3.39}, "lowest_mixture_of_other_formulas": [{"formula": "VCo", "space_group": "Pm-3m", "share_of_atoms": 0.333, "formation_energy_eV_per_atom": -0.155, "structure_is_from": "the Materials Project"}, {"formula": "VNi3", "space_group": "I4/mmm", "share_of_atoms": 0.333, "formation_energy_eV_per_atom": -0.223, "structure_is_from": "the Materials Project"}, {"formula": "Co", "share_of_atoms": 0.333}], "energy_above_that_mixture_meV_per_atom": 14}, "notes_on_the_results": {"notes": ["The relaxed crystal is itself among the listed phases, one from the Materials Project, and the Materials Project or the COD lists a sample in its space group."]}, "run_times": {"relaxation_and_ground_state": ["r²SCAN single point, 9 runs (12 atoms, spin-polarised): from 26 s (108 k-points) to 4.0 min (320 k-points, light settings) on 4 vCPUs (AMD EPYC), summing to 17 min.", "r²SCAN single point, 35 runs (spin-polarised, light settings): from 33 s (24 atoms, 256 k-points) to 5.0 min (12 atoms, 320 k-points) on 16 vCPUs, summing to 1.8 h.", "r²SCAN single point, 4 runs (12 atoms, 320 k-points, spin-polarised, light settings): 3.0 to 5.2 min each on 32 vCPUs (AMD EPYC), summing to 16 min.", "r²SCAN relaxation (12 atoms, 320 k-points, spin-polarised, 7 steps): 16 s on 16 vCPUs (AMD EPYC).", "r²SCAN single point, 3 runs (12 atoms, 320 k-points, light settings): from 12 s to 19 s (spin-polarised) on 4 vCPUs (AMD EPYC), summing to 50 s.", "r²SCAN single point, 5 runs (spin-polarised): from 9 s (12 atoms, 8×8×8 k-mesh, light settings) to 17 s (12 atoms, 700 k-points) on 16 vCPUs (AMD EPYC), summing to 72 s.", "r²SCAN single point, with its SCF unconverged, 2 runs (12 atoms, 320 k-points, spin-polarised, light settings): 6.4 to 7.0 min each on 16 vCPUs (AMD EPYC).", "r²SCAN relaxation, with its SCF unconverged (12 atoms, 320 k-points, spin-polarised, 2 steps): 4.1 min on 16 vCPUs (AMD EPYC).", "r²SCAN relaxation (12 atoms, 320 k-points, spin-polarised, 2 steps): 3.1 min on 16 vCPUs (AMD EPYC).", "r²SCAN single point with band energies (12 atoms, 700 k-points, bands at 209 k-points, spin-polarised): 32 s on 16 vCPUs (AMD EPYC).", "Together these used 45 vCPU-hours."]}}